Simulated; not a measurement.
{"formula": "Ba5Ta2O10", "space_group": "Cmc2_1", "property": "refractive index and optical absorption", "method": {"name": "r²SCAN by independent particles, moved to HSE06's gap, without excitons, local fields, phonons or spin–orbit coupling", "program": "dft", "known_error": "In our tests on 54 crystals with direct gaps over 1.2 eV, it missed the refractive index measured below the gap by 3% on average, while Abbe numbers were about a quarter too high, and absorption near the edge was often only half the measured."}, "notes": ["The onsets share the error of HSE06's gap. In our tests on 35 oxides of early transition metals to which it gave over 4 eV, HSE06's gap was always wider than the measured one, mostly an edge of absorption, by 1.0 eV on average.", "The remaining notes are on the crystal's structure and ground state.", "In a wide-gap oxide of Ti, V, Nb, Ta, Mo or W, the gap in r²SCAN is typically 0 to 15% below the measured edge of absorption, by our tests."], "values": {"refractive_index_at_long_wavelengths": 1.96, "electronic_permittivity": 3.86, "refractive_index_at_589_nm": 2.0, "refractive_index_at_589_nm_by_polarisation": {"along a": 1.99, "along b": 2.01, "along c": 2.01}, "birefringence_at_long_wavelengths": 0.022, "birefringence_at_589_nm": 0.022, "abbe_number": 35, "onset_of_direct_absorption_at_1_per_μm_eV": 4.61, "onset_above_band_gap_eV": 0.21, "onset_of_direct_absorption_at_10_per_μm_eV": 5.16, "direct_absorption_at_589_nm_per_μm": 0, "efficiency_of_an_ideal_solar_cell_0.5_μm_thick_by_direct_absorption_percent": 0.0}, "structure": {"cell": {"a": 6.058, "b": 10.594, "c": 18.192}, "sites": [["Ba", "4a", 0, -0.0014, 0], ["Ba", "4a", 0, 0.0067, 0.2686], ["Ba", "4a", 0, 0.3138, 0.1122], ["Ba", "4a", 0, 0.3256, 0.8854], ["Ba", "4a", 0, 0.3442, 0.6567], ["Ta", "4a", 0, 0.3328, 0.4637], ["Ta", "4a", 0, 0.3434, 0.3033], ["O", "4a", 0, 0.0718, 0.1334], ["O", "4a", 0, 0.1941, 0.3734], ["O", "4a", 0, 0.475, 0.5259], ["O", "4a", 0, 0.4863, 0.7651], ["O", "8b", 0.2198, 0.4078, 0.3882], ["O", "8b", 0.2299, 0.2368, 0.5094], ["O", "8b", 0.2389, 0.2851, 0.2451]], "relaxed_in": "r²SCAN", "starting_structure": "a guess, made by putting other elements into another crystal's structure, and relaxing or resizing it with learned potentials"}, "ground_state": {"method": "r²SCAN", "program": "dft", "energy_above_hull_meV_per_atom": 5, "magnetic_order": "none"}, "notes_on_the_results": {"notes": ["Every transition is moved up by 0.96 eV, which makes the least direct gap 4.46 eV, as in HSE06. The band gap in HSE06 is 4.39 eV, and without phonons nothing is absorbed between the two.", "The transition across r²SCAN's least direct gap, at Γ, is weak: its Kane energy 2|p|²/m is 0.03 eV, as a mean over polarisations (0.00 along a, 0.00 along b and 0.07 along c). That is summed over the 2 transitions within about 0.03 eV of the lowest. The first transition at that point whose mean Kane energy is 1 eV or more lies 1.63 eV higher.", "Some polarisation reaches 1 per μm at 4.57 eV, and at 5.11 eV all of them do, a spread of 0.54 eV. By axis, it is first reached at 4.74 eV along a, 4.57 eV along b and 5.11 eV along c.", "Up to 11 eV, the mean ε₂, smoothed, has peaks of 4.5 at 7.9 eV and 4.6 at 8.9 eV."]}, "run_times": {"this_property": ["HSE06 single point with band energies (34 atoms, 9 k-points, bands at 2 k-points): 57 s on 16 vCPUs (AMD EPYC).", "r²SCAN single point with independent-particle optics (34 atoms, 30 k-points, 187 empty bands): 17 min on 16 vCPUs (AMD EPYC).", "r²SCAN single point with independent-particle optics (34 atoms, 30 k-points, 1 k-point for the optics, 128 empty bands): 96 s on 4 vCPUs (AMD EPYC).", "Together these used 5.0 vCPU-hours."]}}